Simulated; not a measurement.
{"formula": "Ba2YTaO6", "space_group": "I4/m", "property": "point defect", "of": {"defect": "Ba on Y's site"}, "method": {"name": "DD-RSH-CAM supercell at one k-point, with the atoms held where r²SCAN left them after a search in PBEsol, and corrected for its size", "program": "VASP 6.6.1, with our DFT code for the band gap and the permittivities, and pydefect 0.10.1 for the correction"}, "notes": ["Charges from +3 to −1 were calculated, in a supercell of 60 atoms whose images lie 10.3 Å apart. There, at one mean-value k-point, away from Γ, VASP relaxed 16 defect structures with PBEsol, and then, with r²SCAN, the best at each charge that the defect held. A relaxation stops, often at its first step in the second functional, once it is predicted to gain under 4 meV more in the first or 8 meV in the second, and that gain is counted. One that runs out of steps may have up to 50 meV left. The size correction (after Kumagai and Oba) uses a static permittivity of 34 to 36 by axis.", "This Ba has no valence electron left to give once the defect's charge is −1, so at +1 the further holes are on the host's atoms. Only the nearest neighbours are listed, so longer bonds may be left out.", "The remaining notes are on the crystal's structure and ground state.", "In a wide-gap oxide of Ti, V, Nb, Ta, Mo or W, the gap in r²SCAN is typically 0 to 15% below the measured edge of absorption, by our tests."], "caution": "Some of these results are doubtful; see the notes after them.", "values": {"host_band_gap_eV": 6.32, "stable_charges": [1, 0, -1], "transition_levels": [{"charges": "+1/0", "above_valence_band_eV": 1.2, "below_conduction_band_eV": 5.12}, {"charges": "0/-1", "above_valence_band_eV": 1.79, "below_conduction_band_eV": 4.53}]}, "structure": {"cell": {"a": 5.965, "c": 8.48}, "sites": [["Ba", "4d", 0, 0.5, 0.25], ["Y", "2a", 0, 0, 0], ["Ta", "2b", 0, 0, 0.5], ["O", "4e", 0, 0, 0.2645], ["O", "8h", 0.2394, 0.29, 0]], "relaxed_in": "r²SCAN", "starting_structure": "a calculated one from the Materials Project"}, "ground_state": {"method": "r²SCAN", "program": "our DFT code", "energy_above_hull_meV_per_atom": 0, "magnetic_order": "none"}, "notes_on_the_results": {"notes": ["VASP then ran DD-RSH-CAM on four of the defect's structures and on the perfect cell, with the atoms held. Those are the states that were stable in r²SCAN or might become so, and the hybrid hasn't tested any other charge. The valence-band top is the perfect cell's highest level, moved by r²SCAN's step from its k-point to the true top, and the gap of 6.3 eV is DD-RSH-CAM's by our DFT code. These values leave out spin–orbit coupling, which narrows the ground state's gap by 0.07 eV. DD-RSH-CAM's share of exact exchange falls from 100% at short range to 24% at long range, which is the inverse of the crystal's electronic permittivity, and is half way between at 0.3 Å. Where a band edge is made of d levels whose shell isn't full, DD-RSH-CAM's gap can be far too wide: by 1 to 3 eV in the monoxides from MnO to NiO (Liu et al., 2020, J. Phys.: Condens. Matter 32, 015502). In our tests it is 0.7 eV too wide in TiO₂, whose shell is empty, and in LiCoO₂, whose cobalt has no moment, it is 6.5 eV where HSE06 gives 4.2.", "As the Fermi level rises through the gap, the defect's charge goes from +1 to 0, then −1. (+1/0) lies 1.20 eV above the valence-band top and 5.12 eV below the conduction-band bottom. (0/−1) lies 1.79 eV above the valence-band top and 4.53 eV below the conduction-band bottom.", "Counting from the valence-band top, the study from r²SCAN's energies, in HSE06's gap of 5.1 eV, has (+1/0) unsettled at 0.33 eV; (0/−1) at 1.14 eV. That puts (0/−1) 3.92 eV below HSE06's conduction-band bottom. That study's energy at a charge of 0 isn't plain r²SCAN's, whose self-interaction tends to spread a carrier. The trapped hole's energy is taken from its orbital, as calculated in the same structure without that carrier.", "At a charge of −1, it has 6 O at 2.42 to 2.47 Å, where Y had 6 O at 2.24 Å. At a charge of 0, with one unpaired electron and 88% of the atoms' spin on two O, it has 6 O at 2.43 to 2.62 Å, where Y had 6 O at 2.24 Å, and lies 0.3 Å off the site, and one O atom has moved 1.1 Å off its site. At a charge of +1, it has 6 O at 2.44 to 2.87 Å, where Y had 6 O at 2.24 Å, and lies 0.6 Å off the site, and one O atom has moved 2.2 Å off its site, and two O have formed a bond of 1.52 Å.", "At a charge of +1, DD-RSH-CAM leaves a force of 1.8 eV/Å, net of any in the perfect cell, on an atom, so that state might gain up to some tenths of an eV by relaxing. With self-interaction taken out, the study in r²SCAN traps a hole 1.14 eV from the valence-band top, at a charge of 0. Methods can differ by half an eV or more on such a carrier, even on one structure.", "At a charge of −1 at least one starting structure didn't settle, or rearranged the whole cell, and is left out.", "In the study in r²SCAN, the last hole at a charge of +1 is bound hardly more deeply, if at all, than one that traps itself in the perfect crystal, which gains 0.49 eV with its self-interaction avoided. So it may belong or pass to the host, and that charge may not be stable."], "on_the_method": {"known_error": "This sort of defect wasn't checked systematically, but donors' levels deeper than 0.1 eV were 0.4 eV from measured ones on average, and anion vacancies' 0.2 eV."}}, "run_times": {"this_property": ["Our DFT code, r²SCAN DFPT permittivity and Born charges with their ground state (10 atoms, 4×4×4 k-mesh, further k-points of its own for the field's response): 5 s on 16 vCPUs (AMD EPYC).", "Our DFT code, RPA@r²SCAN dielectric matrix at one q-point with its ground state (10 atoms, 4 k-points, 629 empty bands, 150 eV screening cutoff): 13 s on 16 vCPUs (Intel Xeon).", "Our DFT code, DD-RSH-CAM single point (10 atoms, 4×4×4 k-mesh): 28 s on 16 vCPUs (Intel Xeon).", "Our DFT code, DD-RSH-CAM's screened stand-in single point with band energies (10 atoms, 4×4×4 k-mesh, bands at 2 k-points): 34 s on 16 vCPUs (Intel Xeon).", "Our DFT code, HSE06 single point with band energies (10 atoms, 4×4×4 k-mesh, bands at 2 k-points): 33 s on 16 vCPUs (Intel Xeon).", "Our DFT code, r²SCAN single point with band energies (10 atoms, 5×5×5 k-mesh, bands at 4 k-points): 14 s on 4 vCPUs (Intel Xeon).", "Our DFT code, r²SCAN DFPT Γ-point phonons, permittivity and Born charges with their ground state (10 atoms, 4×4×4 k-mesh, further k-points of its own for the field's response): 20 s on 16 vCPUs (AMD EPYC).", "pydefect, finite-size charge corrections, 25 runs: 2 to 4 s each on 4 vCPUs (AMD EPYC), summing to 64 s.", "Its runs, timed or not, include those on the perfect crystal, and the semilocal search for the defect's structures."]}}